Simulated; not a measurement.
{"property": "binding energies and charge levels of a defect pair", "host": "θ-Al₂O₃", "formula": "Al2O3", "space_group": "C2/m", "defect": "a vacancy of O next to an interstitial H", "symbol": "v_O–H_i", "method": "The defects' values and the gaps are calculated by DFT, and not measured. The main ones are the hybrid HSE06's, with PBE0's and r²SCAN's beside them where those were obtained. The program is the DFT code, a plane-wave PAW code, at 420 eV, with one mean-value k-point in each supercell. In every functional the cell is held at r²SCAN's lattice, and the host's sites and the distances between them are r²SCAN's. At each charge r²SCAN relaxed many starts in the small cell (sites, bonds made or broken, spins and random moves), and the best of those in the main cell. HSE06 then relaxed the best few at the charges that might be stable, with further starts where a carrier might settle on one atom. PBE0, whose gap is wider, relaxed HSE06's lowest states again. Charged cells have Kumagai and Oba's correction (Phys. Rev. B 89, 195205), by our own code, with the static permittivity. Band edges are the perfect crystal's in the same functional, a hybrid's from a coarse mesh plus r²SCAN's change to a fine one, and they aren't shifted to the measured gap. As a check of the size, r²SCAN's lowest structures were relaxed again in the large cell. There is no spin–orbit coupling, dispersion term or vibrational energy. Each run's spin is collinear and fixed. Open shells with no net spin were tried only on dangling bonds in a covalent crystal, or where some moments had turned over by themselves. Holes on separate anions were mostly tried only with parallel spins, so their net spin is undecided.", "known_error": "Against 60 measured levels of pairs, most of them in Si and none a deep one in an oxide, this method's HSE06 missed by 0.09 eV on average and by at most 0.42, so close levels or spins may be in the wrong order, and 14 of the 60 came out metastable or at or beyond a band's edge. Against 18 measured binding energies HSE06 missed by 0.21 eV on average and by at most 0.74, nearly always binding too strongly. Other functionals' values weren't checked against measurements. Levels in wide-gap oxides and nitrides are probably less sure, since they move with the share of exact exchange. The large cell moved about 95% of r²SCAN's levels and bindings by 0.09 eV or less, though it tends to move a layered host's further. Searching 61 defects again, with three times the random moves, found a lower state in HSE06 for 5 of them, by 0.2 to 0.5 eV, and at 7 of 183 stable charges.", "definitions": "The two parts are nearest neighbours of their kinds of site, and an interstitial lies beside its partner or on an atom beside it. A binding energy is the separate parts' energy less the pair's, so it's positive where they attract. At a fixed charge the parts share it in the cheapest way that their counted states allow, which may leave a hole (h⁺) or an electron (e⁻) to the crystal. At a given Fermi level each has its own stable charge, and electrons come and go at that level. A neutral defect is the lowest of its neutral state and its charged ones with their carriers given to the crystal, at the band's edge or self-trapped. Each charge has the lowest sites, shape and spin that were found for it, so a level may join states on unlike sites. Levels are thermodynamic. Stable charges, structures and unlabelled values are HSE06's. A level at or just beyond an edge is of a localised state, and may lie inside the real gap, above all where HSE06's is too narrow. Another functional's values are for the same charges, from its own valence band, and may lie outside its own gap. They're left out where no such state was obtained in it, or its lowest isn't counted. A state isn't counted if a carrier has over 30% of its weight spread on the far half of the atoms, so shallow, hydrogen-like levels are missing, and such a donor or acceptor shows as charged across the gap. Nor is one in which the host breaks down at an extreme charge, by joining its anions with more holes than the parts bring or by further atoms leaving their sites, though most that have a milder charge's shape do count, as do most pairs with v_O at +2. Such states weren't searched in full. A state's energy is its cell's less the perfect cell's, with its electrons exchanged at the valence band's top and no reservoir for its atoms. Its nearest atoms are in Å from its middle. An atom's moment is the spin in its share of the cell, which can be a neighbour's dangling bond's. A small v is a vacancy.", "band_gap_eV": {"HSE06": 6.57, "PBE0": 7.32, "r2SCAN": 5.55}, "binding_energies": {"at_fixed_charge": [{"reaction": "v_O(+2) + H_i(+1) → v_O–H_i(+3)", "binding_eV": {"HSE06": -0.61, "PBE0": -0.61, "r2SCAN": -0.61, "r2SCAN_in_the_large_cell": -0.61}}, {"reaction": "v_O(0) + H_i(+1) → v_O–H_i(+1)", "binding_eV": {"HSE06": 2.17, "PBE0": 2.17, "r2SCAN": 2.35, "r2SCAN_in_the_large_cell": 2.35}}, {"reaction": "v_O(0) + H_i(-1) → v_O–H_i(-1)", "binding_eV": {"HSE06": 0.03, "PBE0": 0.03, "r2SCAN": 0.06, "r2SCAN_in_the_large_cell": 0.06}}], "by_fermi_level_in_HSE06": [{"fermi_level": "the valence band's top", "reaction": "v_O(+2) + H_i(+1) → v_O–H_i(+3)", "binding_eV": {"HSE06": -0.61}}, {"fermi_level": "mid-gap", "reaction": "v_O(+2) + H_i(+1) + 2 e⁻ → v_O–H_i(+1)", "binding_eV": {"HSE06": 2.13}}, {"fermi_level": "the conduction band's bottom", "reaction": "v_O(-1) + H_i(-1) → v_O–H_i(-1) + e⁻", "binding_eV": {"HSE06": -0.03}}], "between_neutral_defects_in_HSE06": {"binding_eV": {"HSE06": 2.0}, "with_their_carriers_in_the_crystal": []}}, "stable_charges_in_HSE06": [3, 1, -1], "charge_transition_levels": [{"transition": "(+3/+1)", "above_valence_band_eV": {"HSE06": 1.92, "PBE0": 2.3, "r2SCAN": 0.94, "r2SCAN_in_the_large_cell": 0.94}, "below_conduction_band_in_HSE06_eV": 4.65}, {"transition": "(+1/-1)", "above_valence_band_eV": {"HSE06": 5.41, "PBE0": 5.8, "r2SCAN": 4.61, "r2SCAN_in_the_large_cell": 4.6}, "below_conduction_band_in_HSE06_eV": 1.16}], "levels_of_metastable_charges_between": [{"transition": "(+3/+2)", "above_valence_band_eV": {"HSE06": 3.67}, "below_conduction_band_in_HSE06_eV": 2.9}, {"transition": "(+2/+1)", "above_valence_band_eV": {"HSE06": 0.16}, "below_conduction_band_in_HSE06_eV": 6.41}, {"transition": "(+1/0)", "above_valence_band_eV": {"HSE06": 5.59, "r2SCAN": 4.69}, "below_conduction_band_in_HSE06_eV": 0.98}, {"transition": "(0/-1)", "above_valence_band_eV": {"HSE06": 5.24, "r2SCAN": 4.52}, "below_conduction_band_in_HSE06_eV": 1.33}], "parts_alone": {"v_O": {"stable_charges_in_HSE06": [2, 0, -1], "charge_transition_levels": [{"transition": "(+2/0)", "above_valence_band_eV": {"HSE06": 3.3, "PBE0": 3.69, "r2SCAN": 2.42, "r2SCAN_in_the_large_cell": 2.42}, "below_conduction_band_in_HSE06_eV": 3.26}, {"transition": "(0/-1)", "above_valence_band_eV": {"HSE06": 6.51, "PBE0": 6.91, "r2SCAN": 5.64, "r2SCAN_in_the_large_cell": 5.63}, "below_conduction_band_in_HSE06_eV": 0.06}], "levels_of_metastable_charges_between": [{"transition": "(+2/+1)", "above_valence_band_eV": {"HSE06": 3.62, "PBE0": 4.01, "r2SCAN": 2.63, "r2SCAN_in_the_large_cell": 2.62}, "below_conduction_band_in_HSE06_eV": 2.94}, {"transition": "(+1/0)", "above_valence_band_eV": {"HSE06": 2.98, "PBE0": 3.38, "r2SCAN": 2.21, "r2SCAN_in_the_large_cell": 2.21}, "below_conduction_band_in_HSE06_eV": 3.58}]}, "H_i": {"stable_charges_in_HSE06": [1, -1], "charge_transition_levels": [{"transition": "(+1/-1)", "above_valence_band_eV": {"HSE06": 4.34, "PBE0": 4.74, "r2SCAN": 3.46, "r2SCAN_in_the_large_cell": 3.46}, "below_conduction_band_in_HSE06_eV": 2.23}], "levels_of_metastable_charges_between": [{"transition": "(+1/0)", "above_valence_band_eV": {"HSE06": 5.41, "r2SCAN": 4.41}, "below_conduction_band_in_HSE06_eV": 1.15}, {"transition": "(0/-1)", "above_valence_band_eV": {"HSE06": 3.27, "r2SCAN": 2.51}, "below_conduction_band_in_HSE06_eV": 3.3}]}}, "states": [{"method": "HSE06", "charge": 3, "stable_for_fermi_levels_eV": [0.0, 1.92], "net_spin_μB": 0, "structure": "One Al lies between the sites, with 4 O at 1.73 to 1.87 Å and 1 Al at 2.50 Å. One H lies between the sites, with 1 O at 0.97 Å. A 4-fold site of Al is empty, 1.24 Å from the Al and 1.71 Å from the H. A 4-fold site of O is empty, 3.02 Å from the Al and 2.43 Å from the H. The two empty sites are 1.80 Å apart. Those two atoms are 2.36 Å apart.", "energy_eV": {"HSE06": 546.713}, "of_which_Kumagai_Oba_correction_eV": 1.53, "nearest_atoms": ["Al 1.43 0.00 -0.50", "H -0.87 0.01 -1.04", "O -0.04 0.00 -1.54", "O 1.35 1.44 0.45", "O 1.34 -1.44 0.45", "O 3.29 0.00 -0.40", "O -2.39 1.36 -0.37", "O -2.40 -1.38 -0.37", "Al -2.99 -0.01 0.73", "Al -1.09 1.61 2.90", "Al -1.09 -1.62 2.91", "O 2.10 1.35 -2.25", "O 2.10 -1.36 -2.26", "O -1.31 0.00 3.79", "O -2.84 -1.37 2.11", "O -2.84 1.37 2.10", "Al 3.25 0.00 -2.21", "Al 0.26 1.52 -2.82", "Al 0.26 -1.53 -2.82"], "next_state_found": {"method": "HSE06", "higher_by_eV": {"HSE06": 0.09}, "net_spin_μB": 0, "structure": "One Al lies between the sites, with 6 O at 1.74 to 2.13 Å and 1 Al at 2.46 Å. One H lies between the sites, with 1 O at 0.99 Å. A 4-fold site of Al is empty, 1.29 Å from the Al and 1.84 Å from the H. A 3-fold site of O is empty, 3.04 Å from the Al and 2.14 Å from the H. The two empty sites are 1.75 Å apart. Those two atoms are 2.48 Å apart."}}, {"method": "HSE06", "charge": 2, "stable_for_fermi_levels_eV": null, "net_spin_μB": 1, "structure": "One Al lies between the sites, with 4 O at 1.71 to 1.88 Å. One H lies between the sites, with 1 O at 0.98 Å. A 4-fold site of Al is empty, 1.12 Å from the Al and 1.68 Å from the H. A 4-fold site of O is empty, 2.89 Å from the Al and 2.40 Å from the H. The two empty sites are 1.80 Å apart. Those two atoms are 2.31 Å apart. Its largest moments, in μB, are 0.19 on Al, 0.18 on Al and 0.18 on Al.", "energy_eV": {"HSE06": 550.385}, "of_which_Kumagai_Oba_correction_eV": 0.656}, {"method": "HSE06", "charge": 1, "stable_for_fermi_levels_eV": [1.92, 5.41], "net_spin_μB": 0, "structure": "One H lies on a 3-fold site of O, with 1 Al at 1.71 Å.", "energy_eV": {"HSE06": 550.546}, "of_which_Kumagai_Oba_correction_eV": 0.16, "nearest_atoms": ["H -0.01 0.00 0.07", "Al 0.42 0.00 1.72", "Al 0.37 1.58 -1.32", "Al 0.37 -1.58 -1.33", "O 0.50 0.00 -2.48"], "next_state_found": {"method": "HSE06", "higher_by_eV": {"HSE06": 0.29}, "net_spin_μB": 0, "structure": "One H lies on a 3-fold site of O, with 2 Al at 1.73 Å."}}, {"method": "HSE06", "charge": 0, "stable_for_fermi_levels_eV": null, "net_spin_μB": 1, "structure": "One H lies between the sites, with 3 Al at 1.72 to 1.93 Å. A 3-fold site of O is empty, 0.30 Å from the H. Its largest moments, in μB, are 0.24 on Al, 0.23 on Al and 0.19 on H.", "energy_eV": {"HSE06": 556.131}, "of_which_Kumagai_Oba_correction_eV": 0}, {"method": "HSE06", "charge": -1, "stable_for_fermi_levels_eV": [5.41, 6.57], "net_spin_μB": 0, "structure": "One H lies between the sites, with 2 Al at 1.60 Å. A 3-fold site of O is empty, 1.91 Å from the H.", "energy_eV": {"HSE06": 561.369}, "of_which_Kumagai_Oba_correction_eV": 0.23, "nearest_atoms": ["H -0.92 0.00 -0.27", "Al 0.03 -1.26 -0.01", "Al 0.03 1.26 -0.01", "Al 2.65 0.00 0.57", "O -2.99 0.00 -0.52", "O -0.33 -1.49 -1.77", "O -1.32 1.50 1.29", "O -0.33 1.50 -1.77", "O -1.32 -1.50 1.29"], "next_state_found": {"method": "HSE06", "higher_by_eV": {"HSE06": 0.08}, "net_spin_μB": 0, "structure": "One H lies between the sites, with 2 Al at 1.66 Å. A 3-fold site of O is empty, 1.75 Å from the H."}}, {"method": "HSE06", "charge": -2, "stable_for_fermi_levels_eV": null, "net_spin_μB": 1, "structure": "One H lies between the sites, with 2 Al at 1.68 Å. A 3-fold site of O is empty, 1.71 Å from the H. Its largest moments, in μB, are 0.22 on Al, 0.16 on Al and 0.12 on Al.", "energy_eV": {"HSE06": 568.432}, "of_which_Kumagai_Oba_correction_eV": 0.822}, {"method": "HSE06", "charge": -3, "stable_for_fermi_levels_eV": null, "net_spin_μB": 0, "structure": "One H lies between the sites, with 2 Al at 1.70 to 1.72 Å. A 3-fold site of O is empty, 1.67 Å from the H. Of the host's other atoms, these have drawn together: Al–Al from 3.19 to 2.44 Å and Al–Al from 3.19 to 2.61 Å. Of the host's other atoms, these have drawn apart: O–Al from 2.00 to 2.79 Å.", "energy_eV": {"HSE06": 575.612}, "of_which_Kumagai_Oba_correction_eV": 1.784}], "search": {"charges_tried": [-3, -2, -1, 0, 1, 2, 3], "r2SCAN_relaxations_in_the_small_cell": 462, "r2SCAN_relaxations_in_the_main_cell": 52, "HSE06_relaxations": 18}, "host_crystal": {"lattice": "relaxed in r²SCAN", "primitive_cell_Å": ["0.0000 2.9092 0.0000", "-1.3529 0.0000 5.4543", "5.9033 -1.4546 -0.0127"], "atoms_Å": ["Al 0.6674 0.0000 1.6106", "Al 3.8830 1.4546 3.8310", "Al 3.7904 0.0000 0.9883", "Al 0.7599 1.4546 4.4533", "O 1.0732 0.0000 3.3170", "O 3.4771 1.4546 2.1246", "O 1.9574 0.0000 0.3608", "O 2.5929 1.4546 5.0808", "O 4.8216 0.0000 4.1177", "O -0.2713 1.4546 1.3239"], "static_permittivity_in_r2SCAN_xx_yy_zz": [8.1, 8.5, 8.4], "supercells": {"small": {"atoms": 100, "nearest_image_Å": 10.2}, "main": {"atoms": 190, "nearest_image_Å": 12.9, "matrix": [[4, -1, 0], [1, -1, -2], [3, 2, 1]], "k_point": [0.188, 0.353, 0.25]}, "large": {"atoms": 380, "nearest_image_Å": 16.2}}}, "notes_on_the_results": {"notes_with_values_in_HSE06_unless_they_name_another_method": ["v_O–H_i(+1) is simply that atom on the vacancy's site."]}, "run_times": ["search of many r²SCAN relaxations, four at a time, in the small cell, 12 runs (99 to 101 atoms): 752 to 1,202 s each on 16 vCPUs (AMD EPYC).", "r²SCAN relaxation, in the main cell, 53 runs: 33 to 355 s each on 8 vCPUs (AMD EPYC, Intel Xeon).", "HSE06 band edges, in the primitive cell (10 atoms): 11 s on 32 vCPUs (AMD EPYC).", "r²SCAN band edges, in the primitive cell, 2 runs (10 atoms): 6 to 38 s each on 32 vCPUs (AMD EPYC).", "HSE06 relaxation, in the main cell, 19 runs: 5 to 12 s each on one H100.", "r²SCAN relaxation, in the large cell, 4 runs: 4 to 6 s each on one H100.", "PBE0 relaxation, in the main cell, 3 runs: 5 s each on one H100.", "PBE0 band edges, in the primitive cell (10 atoms): 12 s on 32 vCPUs (AMD EPYC).", "PBE0 relaxation, in the main cell: 104 s on 16 vCPUs (AMD EPYC)."]}